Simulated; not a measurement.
{"formula": "PdAu3Ga3", "space_group": "C2/m", "property": "electric field gradients and quadrupole couplings", "method": {"name": "r²SCAN", "program": "our DFT code", "known_error": "These runs use's own PAW data, which differ from the ground state's."}, "notes": ["The gradients are for atoms at rest. Vzz is the tensor's principal value of largest size. A coupling is the size of eQVzz/h, for the isotope's tabulated quadrupole moment Q (Stone, IAEA, INDC(NDS)-0833, 2021). A site's number counts its element's sites in the structure's order.", "Spin–orbit coupling is left out, which can move the gradients at and beside Au. In our tests it moved some heavy elements' by next to nothing, and Bi's in Bi₂Se₃ by over half."], "caution": "Some of these results are doubtful; see the notes after them.", "structure": {"cell": {"a": 7.897, "b": 12.238, "c": 5.36, "beta": 98.77}, "sites": [["Pd", "4i", 0.1898, 0, 0.3165], ["Au", "4g", 0, 0.1855, 0], ["Au", "4h", 0, 0.1771, 0.5], ["Au", "4i", 0.4531, 0, 0.744], ["Ga", "4i", 0.1419, 0, 0.8086], ["Ga", "8j", 0.169, 0.3278, 0.7736]], "relaxed_in": "r²SCAN", "starting_structure": "a calculated one from the Alexandria database"}, "values": {"sites": {"Pd": {"Vzz_1e21_V_per_m2": -1.83, "asymmetry": 0.12, "isotope": "105Pd", "quadrupole_coupling_size_MHz": 29.2, "highest_NQR_line_MHz": 8.73}, "Au1": {"Vzz_1e21_V_per_m2": -13.9, "asymmetry": 0.16, "Vzz_axis": "along c (towards a neighbouring Au)", "isotope": "197Au", "quadrupole_coupling_size_MHz": 184, "highest_NQR_line_MHz": 92.2}, "Au2": {"Vzz_1e21_V_per_m2": 21.3, "asymmetry": 0.93, "Vzz_axis": "at 60° to its shortest bond (to Ga)", "isotope": "197Au", "quadrupole_coupling_size_MHz": 282, "highest_NQR_line_MHz": 160}, "Au3": {"Vzz_1e21_V_per_m2": 34.6, "asymmetry": 0.24, "Vzz_axis": "along b", "isotope": "197Au", "quadrupole_coupling_size_MHz": 457, "highest_NQR_line_MHz": 231}, "Ga1": {"Vzz_1e21_V_per_m2": 6.51, "asymmetry": 0.81, "isotope": "69Ga", "quadrupole_coupling_size_MHz": 26.9, "highest_NQR_line_MHz": 14.9}, "Ga2": {"Vzz_1e21_V_per_m2": -13.7, "asymmetry": 0.52, "isotope": "69Ga", "quadrupole_coupling_size_MHz": 56.7, "highest_NQR_line_MHz": 29.6}}}, "ground_state": {"method": "r²SCAN", "program": "our DFT code", "energy_above_hull_meV_per_atom": 94, "magnetic_order": "none"}, "notes_on_the_results": {"notes": ["By Löwdin's projections in our DFT code, Au1's d orbitals hold 9.56 electrons, and dxy + dx²−y² − (dxz + dyz)/2 − dz² is +0.01, with z along the axis of Vzz; Au2's d orbitals hold 9.62 electrons, and dxy + dx²−y² − (dxz + dyz)/2 − dz² is −0.06, with z along the axis of Vzz; Au3's d orbitals hold 9.65 electrons, and dxy + dx²−y² − (dxz + dyz)/2 − dz² is −0.04, with z along the axis of Vzz. These counts move charge from anions to cations, so they compare only between sites with like neighbours, and to about 0.03 electron. A positive imbalance makes Vzz more positive, but uneven p orbitals, which aren't counted, often outweigh it.", "The gradient at Pd is what is left of large parts that cancel. In our repeats of gradients over 0.3 × 10²¹ V/m² that passed our other checks, our DFT code's and VASP's sizes differed by over a quarter at 3 of 36 sites of Pd.", "The gradient at Au1, Au2 and Au3 is less sure than the known error says. Those of linear gold(I) were 11 to 38% too small, and those of square-planar gold(III) up to 1.9 mm/s off, most of all where the measured one is near zero.", "At Pd, Ga1 and Ga2, a coarser mesh of k-points may change the gradient by up to a quarter, or by 0.04 × 10²¹ V/m² where it is small.", "Where the asymmetry is near 1, Vzz's sign and axis say little."]}, "run_times": {"this_property": ["Our DFT code, r²SCAN single point with electric field gradients (14 atoms, 768 k-points): 66 s on 16 vCPUs (Intel Xeon).", "Our DFT code, r²SCAN single point with electric field gradients on a coarser k-mesh as a check (14 atoms, 384 k-points): 85 s on 4 vCPUs (Intel Xeon).", "Our DFT code, r²SCAN single point (14 atoms, 384 k-points): 36 s on 16 vCPUs (Intel Xeon).", "Together these used 33 vCPU-minutes."]}}